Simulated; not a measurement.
{"formula": "Zr3TaZn8", "space_group": "R3m", "property": "Bader charges", "method": {"name": "r²SCAN, with Bader's analysis of the density", "program": "our DFT code", "known_error": "In our tests on over 100 crystals, our DFT code's and VASP's mean charges of an element differed by 0.01 e in the median, and by about 0.3 e at most, in perchlorates, where our DFT code's match a calculation with all the electrons."}, "notes": ["Sites are numbered by element in the order of the structure's list, and are given only where an element's atoms differ by 0.05 e or more.", "A Bader charge is not an oxidation state: in a salt it's usually smaller, and in an alloy it also counts how the atoms share the space.", "Our own script averages the atoms' charges, and gives any maximum of the density on a bond between two like atoms of a non-metal or metalloid to those atoms.", "Electrons between the atoms, as in an electride, count as an atom's unless the density has a maximum there.", "The values leave out spin–orbit coupling.", "The remaining notes are on the crystal's structure and ground state.", "r²SCAN can give a metal moments that are too large, or that the real one lacks, and can choose the wrong order."], "values": {"mean_charges_e": {"Zr": 1.17, "Ta": 0.37, "Zn": -0.49}, "charges_of_unlike_sites_e": {"Zr1": 1.28, "Zr2": 1.1, "Zr3": 1.14, "Zn1": -0.33, "Zn2": -0.59, "Zn3": -0.48, "Zn4": -0.52}, "mean_basin_volumes_Å3": {"Zr": 16.2, "Ta": 19.7, "Zn": 15.5}}, "structure": {"cell": {"a": 5.153, "c": 25.091}, "sites": [["Zr", "3a", 0, 0, 0], ["Zr", "3a", 0, 0, 0.1256], ["Zr", "3a", 0, 0, 0.5021], ["Ta", "3a", 0, 0, 0.6236], ["Zn", "3a", 0, 0, 0.3127], ["Zn", "3a", 0, 0, 0.8128], ["Zn", "9b", 0.166, 0.834, 0.8981], ["Zn", "9b", 0.1683, 0.8317, 0.3942]], "relaxed_in": "r²SCAN", "starting_structure": "a calculated one, made by putting other elements into a structure from the Materials Project or the Crystallography Open Database and relaxing it with the learned potential PET-OMat"}, "ground_state": {"method": "r²SCAN", "program": "our DFT code", "energy_above_hull_meV_per_atom": 27, "magnetic_order": "antiferromagnetic"}, "run_times": {"this_property": ["Our DFT code, r²SCAN single point with Bader charges (24 atoms, 256 k-points, spin-polarised): 2.4 min on 16 vCPUs (AMD EPYC)."]}}